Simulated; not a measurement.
{"material": "amorphous SiO₂/largely crystalline HfO₂ with an oxide layer of 50% Be and 50% Nb, at 10.9×10¹⁴ cations/cm²", "family": "thinner and thicker dipole layers between amorphous silica and largely crystalline hafnia", "design": {"dopant": "Nb", "codopant": "Be", "share": 50, "cations": 12}, "added_cations_1e14_per_cm2": {"Be": 5.44, "Nb": 5.44}, "method": "Learned potentials made this structure. NEP89 quenched the two films, and PET-MAD relaxed them, and then, with every mass set to 25 u, melted the middle of the stack at 5000 K, held it at 3200 K for 4.5 ps, cooled it to 1400 K in 9 ps and then to 100 K, and relaxed it. r²SCAN at 500 eV (PAW, Γ point, dipole correction) then relaxed it for up to 12 steps, towards 0.12 eV/Å. Atoms tagged 0 stayed where the potentials put them, and those tagged 2 moved as one body. The undoped stacks' and crystalline oxides' values were calculated beforehand in the DFT code, with the same PAW files. A threshold shift is the vacuum step of a blank, which is the same stack with a layer of HfO₂, less this stack's. The blank's layer has as many cations as this one. What HSE06 adds to the blank is taken from a blank with eight. No cell was tested for whether bonds still join the silica to the hafnia.", "check_against_measurements": "At this dose the method failed its check. With La, Al and Y, mean shifts from the blank were 0.37 V off, where predicting no shift gives 0.29, though the three came out in the measured order. From the stack with no layer, which wasn't the check's zero, they were 0.20 V off. The measured values were interpolated or scaled from other doses, and the other elements and quantities are unchecked at this one. No measured shift was compared for Be. No measured shift was compared for Nb.", "limits": "There is no silicon channel, gate metal or fixed charge, and the layer was put at the interface by hand. The potentials have no explicit long-range electrostatics. PET-MAD's energies favour large dipoles more than r²SCAN's do, so it probably exaggerates differences between layers. The slab's free faces can set its gap. The melt's height is fixed by an assumed volume for each oxide, which the added thickness mostly repeats.", "note": "This is one small glass. Its step scatters from glass to glass by 0.6 to 1.2 V, depending on the layer, so only the mean of many is a prediction. A state's shares are as the DFT code divides it among the atoms, and another division would give other shares.", "zero_of_the_shifts": "The blank only adds HfO₂ to HfO₂, which should shift nothing, yet its vacuum step lies 0.41 ± 0.05 V from that of the stack with no layer, for an unknown cause. So the zero of these shifts is unsure by about that much, and those from the blank were mostly more negative than the measured ones. This layer's mean shift is negative from the blank and positive from the stack with no layer, so the calculation doesn't show which way it moves a threshold.", "threshold_shift_of_all_cells_V": {"mean": -0.128, "standard_error": 0.07, "cells": 126, "mean_from_the_stack_with_no_layer": 0.292}, "r2SCAN": {"vacuum_step_hafnia_less_silica_eV": -2.227, "slab_gap_eV": 3.219, "highest_filled_state_shares": {"Si": 0.03, "O": 0.95, "Hf": 0.0, "Be": 0.01, "Nb": 0.0}, "lowest_empty_state_shares": {"Si": 0.0, "O": 0.33, "Hf": 0.07, "Be": 0.0, "Nb": 0.6}, "threshold_shift_V": 0.603, "largest_force_left_eV_per_angstrom": 0.077, "dopants": {"Be": {"effective_coordination_number": 3.21, "oxygen_bond_angstrom": 1.593, "share_of_its_oxygens_on_Si": 0.4, "share_of_its_oxygens_on_Hf": 0.5}, "Nb": {"effective_coordination_number": 4.55, "oxygen_bond_angstrom": 1.919, "share_of_its_oxygens_on_Si": 0.12, "share_of_its_oxygens_on_Hf": 0.54}}, "Si_O_Si_bridges": 42, "oxygens_on_one_Si": 12, "O_O_bonds": 0}, "structure_from_the_learned_potentials": {"cell_angstrom": [10.5, 10.5, 30.0], "elements": "Si Si O O O O Si Si O Si Si Si O O Si O O O O O Si Si Si O Si Si O O Si Si O Si O O O O O Si Si O O O O O O O O O O O Si O Si O O O Si O O O Si O O O O O O O O Si Si O O O O O Hf Hf Hf O O O Hf O O O O O Hf O Hf O Hf O O O O Hf O O Hf O Hf Hf Hf O O Hf Hf O Hf O O O O O Hf O O O O O Hf Hf Hf O Hf O Hf O O O O O O Hf O O O O O Hf O Hf O O Be Nb O O O O Nb O Nb O Nb O Be O O O Be O Be O O O O Be O Nb O Be Nb O O", "tags": "111011101000100000101010100111110001000011100110010010100101111001100101112111111212122221212121122212221112112222121112212121122211112222221121111111111111111111111111111111111", "positions_angstrom": [[9.959, 9.245, 13.457], [8.158, 1.049, 9.389], [2.173, 5.832, 9.793], [2.651, 1.291, 7.38], [9.336, 9.719, 14.928], [7.205, 6.611, 12.633], [4.62, 8.338, 12.022], [8.625, 1.405, 6.271], [4.825, 6.782, 11.557], [2.862, 2.906, 7.311], [1.826, 6.92, 8.663], [10.411, 3.842, 6.221], [4.412, 8.555, 13.637], [6.499, 3.457, 7.544], [7.624, 4.631, 7.588], [4.256, 3.054, 6.389], [7.015, 5.874, 6.764], [8.949, 10.359, 5.848], [4.812, 7.314, 19.57], [7.37, 8.236, 5.722], [10.198, 1.632, 13.701], [3.783, 0.12, 7.418], [2.421, 4.268, 10.119], [3.461, 9.398, 6.386], [7.474, 8.107, 11.788], [7.291, 8.768, 8.929], [8.755, 1.414, 7.914], [8.699, 1.636, 14.236], [10.386, 4.02, 11.751], [7.578, 3.893, 10.361], [0.202, 2.738, 12.677], [3.498, 4.372, 13.142], [2.096, 7.242, 5.517], [6.136, 8.044, 8.039], [7.091, 1.838, 5.784], [2.426, 5.397, 13.755], [9.135, 4.276, 7.134], [0.604, 6.722, 6.005], [6.324, 7.329, 6.575], [3.176, 3.6, 8.769], [6.696, 10.34, 13.881], [0.668, 8.191, 13.448], [7.328, 2.355, 9.941], [7.843, 4.937, 9.152], [9.776, 2.42, 5.639], [7.723, 7.866, 10.222], [1.605, 8.357, 9.378], [1.421, 3.504, 6.804], [3.222, 7.095, 7.84], [8.854, 3.946, 11.314], [3.409, 7.758, 6.362], [8.639, 8.682, 7.969], [5.828, 5.662, 12.161], [4.869, 7.239, 5.853], [3.431, 8.994, 11.224], [10.0, 7.893, 5.74], [8.78, 8.806, 6.321], [1.565, 0.191, 10.471], [7.026, 10.352, 9.176], [6.312, 4.519, 11.164], [4.086, 2.28, 15.366], [5.013, 4.979, 13.354], [0.89, 3.799, 10.478], [5.224, 0.85, 7.193], [3.758, 9.966, 8.879], [9.216, 6.857, 14.799], [3.264, 4.091, 11.524], [0.204, 5.249, 5.384], [0.657, 6.54, 7.622], [2.562, 9.561, 9.962], [5.748, 2.313, 6.672], [9.331, 0.654, 10.387], [6.436, 5.904, 21.0], [7.191, 0.885, 19.046], [7.791, 2.482, 24.611], [2.146, 1.884, 18.853], [0.117, 8.795, 19.203], [7.767, 4.315, 20.353], [7.219, 7.723, 20.207], [1.352, 9.241, 20.903], [3.644, 2.081, 20.897], [2.542, 5.986, 24.604], [2.095, 0.714, 20.428], [10.233, 2.484, 24.553], [1.176, 2.587, 21.021], [7.793, 5.98, 24.606], [2.535, 9.485, 24.608], [10.187, 7.737, 22.597], [8.938, 7.734, 24.183], [10.472, 0.196, 12.799], [6.351, 9.481, 23.083], [8.933, 2.52, 20.564], [8.939, 0.731, 24.185], [9.321, 4.266, 18.904], [7.464, 4.228, 22.794], [0.94, 4.455, 16.291], [1.717, 9.739, 15.618], [3.685, 0.733, 24.184], [4.937, 0.732, 22.599], [7.466, 0.729, 22.797], [3.127, 7.879, 20.62], [4.938, 7.731, 22.596], [3.685, 7.734, 24.18], [3.688, 4.234, 24.185], [8.468, 0.555, 20.668], [4.235, 4.295, 19.422], [5.638, 5.699, 16.707], [1.102, 5.986, 23.077], [8.296, 7.881, 16.54], [3.728, 9.956, 20.335], [6.351, 5.98, 23.082], [7.465, 7.733, 22.795], [4.937, 4.232, 22.6], [10.189, 0.733, 22.598], [8.611, 6.238, 20.04], [10.234, 5.986, 24.55], [0.725, 6.374, 14.196], [6.635, 4.507, 18.681], [1.43, 9.97, 18.027], [2.215, 7.737, 22.789], [2.216, 0.736, 22.792], [0.136, 2.041, 17.284], [6.35, 2.479, 23.084], [0.18, 0.196, 16.467], [1.099, 9.486, 23.078], [6.429, 2.458, 21.005], [5.25, 0.932, 20.355], [10.229, 9.486, 24.553], [1.102, 2.485, 23.08], [2.54, 2.485, 24.609], [4.236, 8.847, 16.602], [8.92, 9.017, 20.315], [7.225, 7.859, 18.278], [2.16, 7.806, 18.822], [4.976, 9.481, 24.551], [8.938, 4.23, 24.181], [4.982, 2.481, 24.557], [4.984, 5.985, 24.556], [7.787, 9.482, 24.616], [2.216, 4.235, 22.794], [6.527, 9.74, 20.958], [0.04, 2.715, 19.206], [10.188, 4.231, 22.595], [2.764, 3.994, 20.671], [1.442, 4.388, 19.096], [5.456, 2.884, 16.1], [7.926, 0.396, 14.692], [7.13, 4.595, 16.427], [7.527, 4.878, 14.67], [9.534, 9.276, 17.46], [3.588, 2.981, 14.001], [8.741, 8.72, 12.523], [6.536, 1.576, 17.36], [10.462, 5.353, 12.668], [2.48, 8.626, 16.893], [0.708, 1.691, 14.977], [1.448, 5.651, 17.617], [3.302, 5.777, 17.599], [9.206, 5.814, 18.624], [10.442, 6.8, 18.313], [1.554, 7.105, 16.094], [6.107, 8.956, 11.778], [8.118, 6.123, 13.993], [2.853, 2.436, 16.463], [0.176, 0.399, 10.993], [6.69, 8.192, 15.484], [4.422, 0.7, 15.198], [8.377, 5.858, 17.101], [4.746, 1.436, 18.319], [3.296, 1.965, 17.89], [7.094, 0.272, 16.232], [5.444, 9.538, 14.896], [7.832, 2.854, 17.0], [1.148, 2.778, 16.175], [5.036, 5.699, 18.556], [10.342, 0.57, 19.719], [2.436, 6.013, 21.032]]}, "structure_after_r2SCAN": {"cell_angstrom": [10.5, 10.5, 30.0], "elements": "Si Si O O O O Si Si O Si Si Si O O Si O O O O O Si Si Si O Si Si O O Si Si O Si O O O O O Si Si O O O O O O O O O O O Si O Si O O O Si O O O Si O O O O O O O O Si Si O O O O O Hf Hf Hf O O O Hf O O O O O Hf O Hf O Hf O O O O Hf O O Hf O Hf Hf Hf O O Hf Hf O Hf O O O O O Hf O O O O O Hf Hf Hf O Hf O Hf O O O O O O Hf O O O O O Hf O Hf O O Be Nb O O O O Nb O Nb O Nb O Be O O O Be O Be O O O O Be O Nb O Be Nb O O", "tags": "111011101000100000101010100111110001000011100110010010100101111001100101112111111212122221212121122212221112112222121112212121122211112222221121111111111111111111111111111111111", "positions_angstrom": [[9.98, 9.161, 13.298], [8.15, 1.043, 9.372], [2.139, 5.821, 9.792], [2.651, 1.291, 7.38], [9.369, 9.634, 14.76], [7.171, 6.532, 12.558], [4.596, 8.256, 11.924], [8.625, 1.405, 6.271], [4.797, 6.708, 11.437], [2.862, 2.906, 7.311], [1.826, 6.92, 8.663], [10.411, 3.842, 6.221], [4.412, 8.393, 13.548], [6.499, 3.457, 7.544], [7.624, 4.631, 7.588], [4.256, 3.054, 6.389], [7.015, 5.874, 6.764], [8.949, 10.359, 5.848], [4.718, 7.001, 19.396], [7.37, 8.236, 5.722], [10.182, 1.515, 13.573], [3.783, 0.12, 7.418], [2.395, 4.251, 10.083], [3.461, 9.398, 6.386], [7.45, 8.021, 11.72], [7.291, 8.768, 8.929], [8.755, 1.414, 7.914], [8.666, 1.508, 14.052], [10.373, 3.943, 11.672], [7.559, 3.858, 10.327], [0.208, 2.689, 12.635], [3.485, 4.282, 13.081], [2.096, 7.242, 5.517], [6.136, 8.044, 8.039], [7.091, 1.838, 5.784], [2.401, 5.265, 13.729], [9.135, 4.276, 7.134], [0.604, 6.722, 6.005], [6.324, 7.329, 6.575], [3.176, 3.6, 8.769], [6.696, 10.147, 13.756], [0.675, 8.099, 13.33], [7.296, 2.332, 9.901], [7.843, 4.937, 9.152], [9.776, 2.42, 5.639], [7.734, 7.803, 10.165], [1.588, 8.358, 9.364], [1.421, 3.504, 6.804], [3.222, 7.095, 7.84], [8.827, 3.865, 11.292], [3.409, 7.758, 6.362], [8.639, 8.682, 7.969], [5.782, 5.602, 12.089], [4.869, 7.239, 5.853], [3.392, 8.958, 11.197], [10.0, 7.893, 5.74], [8.78, 8.806, 6.321], [1.575, 0.216, 10.406], [7.026, 10.352, 9.176], [6.277, 4.444, 11.125], [4.063, 2.105, 15.218], [4.969, 4.955, 13.302], [0.874, 3.731, 10.402], [5.224, 0.85, 7.193], [3.758, 9.966, 8.879], [9.211, 6.641, 14.703], [3.242, 4.05, 11.472], [0.204, 5.249, 5.384], [0.657, 6.54, 7.622], [2.552, 9.56, 9.93], [5.748, 2.313, 6.672], [9.325, 0.651, 10.364], [6.165, 5.454, 20.69], [7.07, 0.517, 18.839], [7.532, 2.057, 24.365], [2.057, 1.662, 18.657], [-0.026, 8.434, 19.016], [7.631, 3.909, 20.165], [7.049, 7.374, 20.018], [1.183, 8.847, 20.699], [3.477, 1.637, 20.686], [2.282, 5.562, 24.359], [1.929, 0.304, 20.108], [9.974, 2.06, 24.308], [1.0, 2.17, 20.798], [7.534, 5.556, 24.36], [2.276, 9.061, 24.362], [9.928, 7.313, 22.351], [8.679, 7.309, 23.938], [10.487, 0.106, 12.642], [6.092, 9.057, 22.838], [8.773, 2.14, 20.364], [8.68, 0.306, 23.94], [9.192, 3.94, 18.767], [7.205, 3.804, 22.548], [0.876, 4.194, 16.165], [1.754, 9.517, 15.55], [3.426, 0.308, 23.938], [4.678, 0.307, 22.353], [7.207, 0.305, 22.552], [3.02, 7.479, 20.434], [4.678, 7.306, 22.351], [3.426, 7.31, 23.935], [3.428, 3.809, 23.94], [8.323, 0.186, 20.47], [4.104, 3.785, 19.184], [5.559, 5.442, 16.694], [0.842, 5.562, 22.832], [8.239, 7.548, 16.424], [3.566, 9.56, 20.043], [6.092, 5.556, 22.837], [7.206, 7.308, 22.55], [4.678, 3.808, 22.355], [9.929, 0.308, 22.352], [8.422, 5.865, 19.909], [9.975, 5.561, 24.305], [0.716, 6.282, 14.076], [6.522, 4.01, 18.491], [1.4, 9.697, 17.981], [1.956, 7.313, 22.544], [1.957, 0.312, 22.546], [0.052, 1.776, 17.102], [6.091, 2.054, 22.838], [0.171, -0.07, 16.329], [0.84, 9.062, 22.833], [6.245, 2.03, 20.786], [5.076, 0.523, 20.084], [9.97, 9.062, 24.307], [0.843, 2.061, 22.835], [2.281, 2.061, 24.364], [4.243, 8.667, 16.518], [8.775, 8.661, 20.125], [7.151, 7.573, 18.122], [2.037, 7.436, 18.632], [4.717, 9.057, 24.305], [8.679, 3.806, 23.935], [4.723, 2.057, 24.312], [4.725, 5.561, 24.311], [7.527, 9.058, 24.37], [1.957, 3.81, 22.548], [6.326, 9.324, 20.728], [-0.104, 2.395, 19.011], [9.929, 3.807, 22.35], [2.629, 3.541, 20.44], [1.278, 4.082, 18.942], [5.427, 2.722, 15.956], [7.941, 0.242, 14.529], [6.996, 4.298, 16.25], [7.443, 4.729, 14.533], [9.521, 8.95, 17.246], [3.616, 2.852, 13.864], [8.732, 8.622, 12.434], [6.485, 1.325, 17.196], [10.472, 5.305, 12.532], [2.497, 8.385, 16.817], [0.701, 1.459, 14.839], [1.383, 5.378, 17.492], [3.228, 5.434, 17.551], [9.063, 5.476, 18.492], [10.294, 6.468, 18.196], [1.528, 6.881, 16.005], [6.081, 8.871, 11.672], [8.094, 5.955, 13.875], [2.818, 2.246, 16.297], [0.182, 0.381, 10.92], [6.691, 7.96, 15.33], [4.442, 0.536, 15.067], [8.258, 5.532, 16.986], [4.652, 1.146, 18.096], [3.235, 1.773, 17.725], [7.097, 0.042, 16.075], [5.464, 9.354, 14.796], [7.793, 2.575, 16.813], [1.11, 2.544, 16.02], [4.963, 5.276, 18.524], [10.18, 0.22, 19.486], [2.436, 5.595, 20.809]]}, "run_times": ["melt and quench of 2 cells with the learned potential PET-MAD, 64 runs (177 atoms): 2,100 to 5,420 s each on 4 vCPUs (AMD EPYC, Intel Xeon).", "r²SCAN relaxation, 127 runs (177 atoms): 115 to 738 s each on 16 vCPUs (AMD EPYC, Intel Xeon).", "HSE06 single point, 4 runs (177 atoms): 435 to 541 s each on 16 vCPUs (AMD EPYC)."]}